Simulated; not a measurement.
{"step": "Hf–O + H₂ → Hf–H + H–O", "site": "one of the stack's own Hf–O bonds", "place": "2.1 Å into the amorphous HfO₂ from interface 1, amorphous HfO₂ under amorphous SiO₂", "stack": "amorphous HfO₂ on amorphous SiO₂", "series": ["the reactions of one bond (at Hf6–O191, one of the stack's own Hf–O bonds) in a stack of amorphous HfO₂ on amorphous SiO₂, by the reagent", "the step X–Y + H₂ → X–H + H–Y (X and Y are the bond's own atoms), at the bonds of one interface in a stack of amorphous HfO₂ on amorphous SiO₂, at interface 1, amorphous HfO₂ under amorphous SiO₂"], "model": "The clean cell has 225 atoms and is 11.0 × 11.0 Å in the plane. It repeats 12 Å of amorphous HfO₂ and 12 Å of amorphous SiO₂, with no vacuum. The periodic stack has 12 Å of amorphous HfO₂ and 12 Å of amorphous SiO₂, with two abrupt interfaces and no hydrogen. Both glasses were melted and quenched together, with walls to keep their cations from mixing, on the learned potential NEP89, and then annealed on the learned potential PET-MAD, while a restraint kept the layers from polarising along the normal. This one was chosen from 12 that r²SCAN relaxed, by their energies, gaps, built-in fields and odd coordinations. r²SCAN aged it by keeping whichever of 441 local disturbances lowered it, and relaxed its atoms and its period at a fixed area. It is one model of many possible local structures.", "method": "Plane-wave PAW DFT in our DFT code, with waves that fade out about a cutoff of 510 eV and end at 561, the one k-point (¼, ¼, ¼) and 0.01 eV of Gaussian smearing. A model of springs sketched routes for this step, with its possible partners and the sides from which they meet. PET-MAD and another learned potential followed those, and proposed 2 routes. The meta-GGA r²SCAN took a single point at each one's top, and relaxed the ends of each, with all atoms free in a fixed lattice. It ran a climbing-image nudged elastic band of five inner images on 1 of them. The screened hybrid HSE06 then relaxed that route's ends and band again. The values in the double range-separated hybrid HISS are single points on HSE06's structures. The values in r²SCAN+rVV10 and the GGA RPBE are single points on r²SCAN's structures. The periodic images of each stage's fitted dipole are removed by this study's own model of layered dielectrics. Every functional's start, top and end were solved with a search for lower electronic states. This is one step at one site of one model, and another mechanism can be lower. The energies have no vibrations, tunnelling or temperature.", "known_errors": "Against 10 measured activation energies of H₂'s reaction with dangling bonds and of the H's loss, with zero-point terms, HSE06 was 0.35 eV off on average (16% of their size). That missed our marks, but beat predicting no change between like cases. The others' mean misses were: HISS 0.36 eV (17%), r²SCAN 0.39 eV (18%). At the Si and Ge of a channel, its barriers counted from H₂ in the gas were on average 0.33 eV too low (21%), and its energies to free an H atom 0.48 eV too high (18%). Some of the measured barriers count from H₂ dissolved in the oxide, which could move that first error by 0.1 eV (6%) either way. Those are all in Si, SiGe, SiC or SiO₂, and no other material's, passivant's or step's energy was checked. In 162 cases drawn at random, a wider search from another seed found a top over 0.1 eV lower in r²SCAN for 11, by up to 1.05 eV (65% of its barrier). In 124 cases, VASP's r²SCAN barrier on the same structures differed by 0.01 eV on average (0.9%).", "conventions": "The reaction energy is the end's less the start's. Each is this route's own local minimum, with the reactants or the products side by side, and their lowest form can lie well under it. Atoms keep their numbers in the clean stack, but for added ones and the site's own H, which follow those, and z runs across the layers. Each near atom is given in one periodic image, so a bond may cross the cell's edge. An IAO charge is an atom's charge in our DFT code's intrinsic atomic orbitals.", "bonds_in_HSE06": {"broken": ["Hf6–O191", "H226–H227"], "formed": ["Hf6–H226", "Hf35–H226", "O191–H227"]}, "barrier_eV": {"HSE06": 1.87, "HISS": 1.99, "r²SCAN": 1.93, "r²SCAN+rVV10": 1.92, "RPBE": 1.84}, "reverse_barrier_eV": {"HSE06": 0.3, "HISS": 0.34, "r²SCAN": 0.28, "r²SCAN+rVV10": 0.27, "RPBE": 0.29}, "reaction_energy_eV": {"HSE06": 1.57, "HISS": 1.65, "r²SCAN": 1.65, "r²SCAN+rVV10": 1.65, "RPBE": 1.55}, "eV over the neutral site alone and H₂ in the gas": {"start": {"HSE06": 0.42, "HISS": 0.36, "r²SCAN": 0.32, "r²SCAN+rVV10": 0.19, "RPBE": 0.73}, "top": {"HSE06": 2.29, "HISS": 2.35, "r²SCAN": 2.25, "r²SCAN+rVV10": 2.11, "RPBE": 2.57}, "end": {"HSE06": 1.99, "HISS": 2.01, "r²SCAN": 1.97, "r²SCAN+rVV10": 1.84, "RPBE": 2.28}}, "agreement_of_the_functionals": {"spread_of_the_barrier": "0.15 eV, or 8% of HSE06's barrier", "all_give_the_reaction_energy_one_sign": true}, "paths": {"HSE06": {"distance_along_it_angstrom": [0.0, 0.96, 1.86, 3.12, 4.31, 5.43, 6.54], "uncorrected_energy_eV": [0.0, 0.01, 0.0, 0.17, 0.49, 1.88, 1.59], "lengths_angstrom": {"Hf6–O191": [2.34, 2.35, 2.34, 2.35, 2.42, 2.7, 2.93], "Hf6–H226": [3.64, 3.72, 3.46, 2.93, 2.31, 1.89, 1.84], "Hf35–H226": [4.22, 4.29, 4.06, 3.45, 2.84, 2.44, 1.9], "O191–H227": [2.88, 2.77, 2.83, 2.21, 1.9, 1.04, 0.97], "H226–H227": [0.74, 0.74, 0.74, 0.74, 0.74, 1.36, 2.57]}}, "r²SCAN": {"distance_along_it_angstrom": [0.0, 0.84, 1.37, 2.65, 3.62, 4.58, 5.61], "uncorrected_energy_eV": [0.0, 0.02, 0.04, 0.32, 0.62, 1.94, 1.67], "lengths_angstrom": {"Hf6–O191": [2.33, 2.34, 2.33, 2.35, 2.45, 2.68, 2.89], "Hf6–H226": [3.57, 3.52, 3.32, 2.7, 2.23, 1.89, 1.83], "Hf35–H226": [4.17, 4.18, 3.99, 3.2, 2.74, 2.37, 1.9], "O191–H227": [2.79, 2.86, 2.62, 2.09, 1.82, 1.05, 0.97], "H226–H227": [0.74, 0.74, 0.74, 0.73, 0.74, 1.36, 2.5]}}}, "hydrogen's_vibrations_in_r²SCAN": {"moving_atoms_with_all_others_held": ["H226", "H227"], "harmonic_modes_per_cm": {"start": [189, 256, 425, 538, 561, 4458], "top": ["319i", 1051, 1128, 1231, 1615, 2270], "end": [437, 952, 1019, 1358, 1928, 3579], "H₂ in the gas": [4437]}, "zero_point_energy_to_add_eV": {"barrier": {"H": 0.054, "D": 0.038}, "top_over_H₂_in_the_gas": {"H": 0.18, "D": 0.13}, "reverse_barrier": {"H": -0.123, "D": -0.087}, "reaction_energy": {"H": 0.176, "D": 0.125}}}, "rates": {"about": "Estimates as (kT/h) exp(−barrier/kT), with any zero-point term above, and with no entropy or tunnelling. They are for atoms that already lie as at that end, so the supply of a reactant isn't in them. A barrier under 0.15 eV has none, nor has a path with no top between its ends, or an end that is held or that lies over a dip. The isotope ratio is from the harmonic partition functions of the modes above. An error of 0.1 eV is a factor of 18 at 125 °C, and of 6 at 400 °C.", "forward at 125 °C": {"log10_per_second": {"HSE06": -11.4, "HISS": -13.0, "r²SCAN": -12.2, "r²SCAN+rVV10": -12.1, "RPBE": -11.1}, "spread_in_decades": 1.9, "rate_over_that_with_D_for_every_moving_H": 1.4}, "forward at 400 °C": {"log10_per_second": {"HSE06": -1.3, "HISS": -2.2, "r²SCAN": -1.7, "r²SCAN+rVV10": -1.6, "RPBE": -1.0}, "spread_in_decades": 1.2, "rate_over_that_with_D_for_every_moving_H": 1.7}, "reverse at 125 °C": {"log10_per_second": {"HSE06": 10.7, "HISS": 10.2, "r²SCAN": 10.9, "RPBE": 10.8}, "spread_in_decades": 0.7, "rate_over_that_with_D_for_every_moving_H": 3.4}, "reverse at 400 °C": {"log10_per_second": {"HSE06": 11.8, "HISS": 11.5, "r²SCAN": 12.0, "RPBE": 11.9}, "spread_in_decades": 0.5, "rate_over_that_with_D_for_every_moving_H": 2.3}}, "electrons_in_HSE06": {"gap of amorphous HfO₂, eV": 5.55, "start": {"iao_charges": {"H226": 0.0, "H227": 0.0, "Hf6": 1.6, "O191": -0.87}}, "top": {"iao_charges": {"H226": -0.25, "H227": 0.37, "Hf6": 1.39, "O191": -0.78}, "localised orbitals over the valence edge of amorphous HfO₂": [{"eV": 0.91, "spin": "both", "filling": 1.0, "largest_shares": {"H226": 0.4, "O79": 0.09, "Hf6": 0.07, "O80": 0.07}}]}, "end": {"iao_charges": {"H226": -0.2, "H227": 0.44, "Hf6": 1.43, "O191": -0.78}, "localised orbitals over the valence edge of amorphous HfO₂": [{"eV": 0.6, "spin": "both", "filling": 1.0, "largest_shares": {"H226": 0.36, "O79": 0.16, "O171": 0.08, "Hf6": 0.06}}]}}, "ends_in_HSE06": {"start": [{"atom": "H226", "bonds_angstrom": {"H227": 0.74}}, {"atom": "H227", "bonds_angstrom": {"H226": 0.74}}, {"atom": "Hf6", "bonds_angstrom": {"O107": 2.053, "O171": 2.129, "O80": 2.131, "O98": 2.159, "O77": 2.168, "O119": 2.175, "O191": 2.34}}, {"atom": "O191", "bonds_angstrom": {"Si153": 1.612, "Hf24": 2.105, "Hf6": 2.34}, "bond_angles_degrees": [99.2, 119.6, 136.7]}], "end": [{"atom": "H226", "bonds_angstrom": {"Hf6": 1.837, "Hf35": 1.899}, "bond_angles_degrees": [117.9]}, {"atom": "H227", "bonds_angstrom": {"O191": 0.967}}, {"atom": "Hf6", "bonds_angstrom": {"H226": 1.837, "O107": 2.022, "O171": 2.075, "O119": 2.125, "O98": 2.176, "O80": 2.239, "O77": 2.295}}, {"atom": "O191", "bonds_angstrom": {"H227": 0.967, "Si153": 1.673, "Hf24": 2.312}, "bond_angles_degrees": [105.5, 113.0, 134.7]}]}, "near_atoms_in_HSE06_angstrom": {"start": {"H227": [-1.68, 0.09, 0.99], "O191": [1.16, 0.19, 0.53], "H226": [-1.36, -0.51, 0.71], "O98": [0.4, -1.92, -1.07], "Hf6": [1.24, -0.06, -1.8], "Si153": [1.43, -1.09, 1.48], "O80": [0.54, 1.87, -1.22], "Hf24": [1.42, 2.27, 0.65], "O162": [-0.42, 2.49, 1.6], "O164": [0.16, -1.68, 2.29], "O43": [-2.38, -1.48, -1.22], "O180": [2.35, -2.06, 0.56], "O79": [-1.9, 1.06, -2.0], "O206": [-0.75, 0.5, 3.32], "O77": [3.31, 0.04, -1.17], "O210": [-3.12, 1.65, 0.39], "O58": [2.44, -0.66, 2.7], "O171": [-0.03, -0.7, -3.38], "Hf35": [-1.98, -0.34, -3.46], "Hf3": [-0.96, 2.85, -2.22], "Si154": [-0.92, 2.06, 3.11], "O209": [-2.4, -2.61, 1.82], "O72": [2.65, 2.17, 2.18], "Hf1": [-3.71, 0.44, -1.0], "O119": [2.28, -1.65, -2.85], "O107": [2.09, 1.17, -3.21]}, "top, those over 0.1 Å from the start": {"H227": [0.0, 0.0, 0.0], "O191": [0.8, 0.13, 0.65], "H226": [-0.54, -0.02, -1.24], "O98": [0.41, -2.01, -1.12], "Hf6": [1.18, -0.09, -2.01], "Si153": [1.32, -1.18, 1.54], "O80": [0.58, 1.97, -1.26], "O164": [0.1, -1.79, 2.39], "O79": [-2.14, 1.32, -1.99], "O206": [-0.84, 0.45, 3.23], "O77": [3.19, 0.1, -1.1], "O210": [-3.04, 1.46, 0.55], "O171": [-0.01, -0.71, -3.59], "Hf35": [-1.93, -0.28, -3.23], "O209": [-2.48, -2.39, 1.84], "O72": [2.62, 2.08, 2.1], "Hf1": [-3.83, 0.51, -0.95]}, "end, those over 0.1 Å from the start": {"H227": [-0.23, 0.15, 0.74], "O191": [0.74, 0.13, 0.78], "H226": [-0.7, 0.05, -1.79], "Hf6": [1.1, -0.08, -2.12], "Si153": [1.32, -1.2, 1.61], "Hf24": [1.42, 2.33, 0.55], "O164": [0.1, -1.82, 2.44], "O43": [-2.36, -1.43, -1.14], "O180": [2.24, -2.02, 0.57], "O79": [-2.27, 1.39, -2.03], "O206": [-0.89, 0.42, 3.18], "O77": [3.14, 0.12, -1.08], "O210": [-3.01, 1.42, 0.54], "O171": [0.01, -0.75, -3.76], "Hf35": [-1.9, -0.27, -3.23], "O209": [-2.5, -2.35, 1.85], "O72": [2.61, 2.08, 2.09], "Hf1": [-3.85, 0.51, -0.97], "O107": [2.1, 1.2, -3.32]}}, "run_times": ["r²SCAN relaxation in our DFT code (225 atoms): 109 s on 16 vCPUs (AMD EPYC).", "r²SCAN single point with a search for lower states in our DFT code, 4 runs (225 to 227 atoms): 203 to 217 s each on 16 vCPUs (AMD EPYC).", "sketches of the reaction's routes from a model of springs: 4 s on 2 vCPUs (AMD EPYC).", "searches for saddles and their ends with a learned potential, and not DFT (227 atoms): 5 s on one shared H100.", "r²SCAN single point in our DFT code, 2 runs (227 atoms): 43 to 49 s each on 16 vCPUs (AMD EPYC).", "r²SCAN relaxation of a reaction's end in our DFT code, 4 runs (227 atoms): 117 to 160 s each on 16 vCPUs (AMD EPYC).", "search of the reaction's routes with the learned potential PET-MAD (227 atoms): 918 s on 16 vCPUs (AMD EPYC).", "r²SCAN elastic band in our DFT code (227 atoms): 1,210 s on 16 vCPUs (AMD EPYC).", "HSE06 relaxation in our DFT code (225 atoms): 633 s on 16 vCPUs (AMD EPYC).", "HSE06 single point with a search for lower states in our DFT code, 3 runs (225 to 227 atoms): 47 to 50 s each on one H200.", "HSE06 relaxation of a reaction's end in our DFT code, 2 runs (227 atoms): 459 to 491 s each on 16 vCPUs (AMD EPYC).", "HSE06 elastic band in our DFT code (227 atoms): 3,727 s on 32 vCPUs (AMD EPYC).", "HSE06 single point with a search for lower states in our DFT code (227 atoms): 49 s on one H100.", "HISS single point with a search for lower states in our DFT code, 4 runs (225 to 227 atoms): 71 to 87 s each on one H200.", "RPBE single point with a search for lower states in our DFT code, 4 runs (225 to 227 atoms): 91 to 127 s each on 16 vCPUs (AMD EPYC).", "r²SCAN+rVV10 single point with a search for lower states in our DFT code, 4 runs (225 to 227 atoms): 117 to 127 s each on 16 vCPUs (AMD EPYC).", "r²SCAN displacements of hydrogen in our DFT code, 3 runs (227 atoms): 290 to 420 s each on 16 vCPUs (AMD EPYC)."]}